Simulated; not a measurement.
{"formula": "Cu2Au5Al", "space_group": "Pbam", "property": "plasma frequency and Fermi velocity", "method": {"name": "r²SCAN", "program": "The DFT code and BoltzTraP2 26.3.1", "known_error": "In our tests on 28 metals, its plasma frequencies missed the measured ones by 13% in the median and were mostly too high, most of all in the magnets Fe and FeSn, at 1.7 and 2.6 times the measured."}, "notes": ["BoltzTraP2 interpolated the bands from 6831 irreducible k-points. The sums over the Fermi surface are at 300 K, without spin–orbit coupling. The plasma frequency is Drude's, unscreened. All electrons are taken to have one mean free path λ, which isn't calculated. Correlations that make electrons heavier are left out."], "values": {"plasma_frequency_eV": 6.84, "rms_fermi_velocity_1e5_m_per_s": 10.1, "resistivity_times_mean_free_path_1e-16_ohm_m2": 11.1, "lowest_plasma_frequency_eV": 6.7, "highest_plasma_frequency_eV": 7.12, "resistivity_times_mean_free_path_along_best_axis_1e-16_ohm_m2": 10.5, "resistivity_times_mean_free_path_along_worst_axis_1e-16_ohm_m2": 11.5}, "structure": {"cell": {"a": 5.548, "b": 10.971, "c": 4.113}, "sites": [["Cu", "4g", 0.1981, 0.1325, 0], ["Au", "2b", 0, 0, 0.5], ["Au", "4g", 0.2054, 0.3897, 0], ["Au", "4h", 0.0603, 0.7356, 0.5], ["Al", "2d", 0, 0.5, 0.5]], "relaxed_in": "r²SCAN", "starting_structure": "a calculated one from the Alexandria database"}, "ground_state": {"method": "r²SCAN", "program": "dft", "energy_above_hull_meV_per_atom": 11, "magnetic_order": "none"}, "notes_on_the_results": {"notes": ["The plasma frequency is 7.12 eV along c, 6.70 along b and 6.70 along a, with a root mean square of 6.84. On their own k-mesh, these sums have 0.28 states per eV and atom at the Fermi level.", "The resistivity times λ is 10.5 × 10⁻¹⁶ Ω m² along c, 11.3 along a and 11.5 along b, with a harmonic mean of 11.1."]}, "run_times": {"this_property": ["r²SCAN single point with band energies, 25 runs (16 atoms, 180 k-points): from 15 s (bands at 368 k-points) to 60 s (bands at 621 k-points) on 16 vCPUs, summing to 16 min.", "BoltzTraP2, band interpolation and Boltzmann transport, 5 runs (16 atoms, 8 bands): from 17 s (64 irreducible k-points) to 85 s (2,496 irreducible k-points) on 4 vCPUs (AMD EPYC), summing to 2.9 min.", "BoltzTraP2, band interpolation and Boltzmann transport (16 atoms, 8 bands, 6,831 irreducible k-points): 1.8 min on 32 vCPUs (AMD EPYC).", "Together these used 5.4 vCPU-hours."]}}